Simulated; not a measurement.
{"formula": "Sc4GaGeN", "space_group": "Cmcm", "property": "plasma frequency and Fermi velocity", "method": {"name": "r²SCAN", "program": "The DFT code and BoltzTraP2 26.3.1", "known_error": "In our tests on 28 metals, its plasma frequencies missed the measured ones by 13% in the median and were mostly too high, most of all in the magnets Fe and FeSn, at 1.7 and 2.6 times the measured."}, "notes": ["BoltzTraP2 interpolated the bands from 2360 irreducible k-points. The sums over the Fermi surface are at 300 K, without spin–orbit coupling. The plasma frequency is Drude's, unscreened. All electrons are taken to have one mean free path λ, which isn't calculated. Correlations that make electrons heavier are left out."], "caution": "Some of these results are doubtful; see the notes after them.", "values": {"plasma_frequency_eV": 1.25, "rms_fermi_velocity_1e5_m_per_s": 3.34, "resistivity_times_mean_free_path_1e-16_ohm_m2": 115, "lowest_plasma_frequency_eV": 1.02, "highest_plasma_frequency_eV": 1.61, "resistivity_times_mean_free_path_along_best_axis_1e-16_ohm_m2": 75.9, "resistivity_times_mean_free_path_along_worst_axis_1e-16_ohm_m2": 156}, "structure": {"cell": {"a": 6.007, "b": 14.33, "c": 6.007}, "sites": [["Sc", "4c", 0, 0.0863, 0.25], ["Sc", "4c", 0, 0.4138, 0.25], ["Sc", "8d", 0.25, 0.25, 0], ["Ga", "4c", 0, 0.6109, 0.25], ["Ge", "4c", 0, 0.8895, 0.25], ["N", "4c", 0, 0.2494, 0.25]], "relaxed_in": "r²SCAN", "starting_structure": "a calculated one from the Alexandria database"}, "ground_state": {"method": "r²SCAN", "program": "dft", "energy_above_hull_meV_per_atom": 59, "magnetic_order": "none"}, "notes_on_the_results": {"notes": ["The plasma frequency is 1.61 eV along b, 1.02 along a and 1.02 along c, with a root mean square of 1.25. On their own k-mesh, these sums have 0.099 states per eV and atom at the Fermi level.", "The resistivity times λ is 75.9 × 10⁻¹⁶ Ω m² along b, 155 along a and 156 along c, with a harmonic mean of 115.", "In this method it has few carriers, whose number rests on a slight overlap of the bands, so these figures are only rough.", "The remaining notes are on the crystal's structure and ground state.", "The ground state's bands, in r²SCAN, touch or overlap only slightly, and that functional can close a real gap."]}, "run_times": {"this_property": ["r²SCAN single point with band energies, 10 runs (14 atoms, 200 k-points): from 15 s (bands at 62 k-points) to 55 s (bands at 1,180 k-points) on 16 vCPUs (Intel Xeon), summing to 6.1 min.", "BoltzTraP2, band interpolation and Boltzmann transport, 5 runs (14 atoms, 7 bands): from 2 s (62 irreducible k-points) to 35 s (2,360 irreducible k-points) on 4 vCPUs (AMD EPYC), summing to 51 s.", "Together these used 1.7 vCPU-hours."]}}